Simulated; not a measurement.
{"formula": "SrPd2Ga5", "space_group": "Immm", "property": "electron–phonon coupling and superconductivity", "method": {"name": "Harmonic phonons and their coupling to the electrons by linear response in r²SCAN, without spin–orbit coupling, and then the isotropic Eliashberg equations, with an assumed μ* of 0.13, the conventional value (arXiv:cond-mat/9604124), which we take at the phonons' root mean square energy", "program": "dft", "known_error": "In our tests on 39 superconductors it gave 0.3 to 5.5 times the measured transition temperature, and typically 1.3 times, on 20 its λ was typically 1.5 times the value inferred from experiment, and a few metals that hardly superconduct, or don't, got transitions of up to 12 K."}, "notes": ["The mesh of phonons stands for a supercell 12 Å wide. The electrons' smearing of 0.4 eV, with which the phonons were calculated, can hide a weak charge-density wave. For the sums over the Fermi surface, the phonons and their coupling were interpolated onto a much denser mesh.", "Our own script gets the gap at 0 K, which is Δ and not 2Δ, from the isotropic transition by Mitrović's fit, the coherence length from that gap, and the penetration depth from λ and the plasma energy, as means over directions for a crystal without defects."], "caution": "Some of these results are doubtful; see the notes after them.", "structure": {"cell": {"a": 4.122, "b": 7.212, "c": 10.105}, "sites": [["Sr", "2a", 0, 0, 0], ["Pd", "4j", 0.5, 0, 0.2617], ["Ga", "2d", 0.5, 0, 0.5], ["Ga", "8l", 0, 0.1911, 0.354]], "relaxed_in": "r²SCAN", "starting_structure": "a calculated one from the Alexandria database"}, "values": {"electron_phonon_coupling_lambda": 0.53, "lambda_by_the_element_that_moves": {"Sr": 0.06, "Pd": 0.15, "Ga": 0.32}, "three_lowest_branches_share_of_lambda_percent": 39, "most_strongly_coupled_share_of_the_zone_that_gives_half_of_lambda_percent": 43, "superconducting_temperature_K": 0.94, "superconducting_temperature_at_other_mu_star_K": {"0.10": 1.5, "0.16": 0.53}, "superconducting_temperature_anisotropic_K": 0.95, "superconducting_temperature_by_mcmillans_formula_K": 1.1, "superconducting_temperature_by_allen_and_dynes_formula_K": 1.1, "superconducting_gap_meV": 0.14, "london_penetration_depth_nm": 47, "coherence_length_nm": 820, "sommerfeld_coefficient_with_phonon_enhancement_mJ_per_K2_per_mol_of_formula_units": 7.4, "states_of_both_spins_at_fermi_level_per_eV_per_atom": 0.26, "plasma_energy_eV": 5.2, "root_mean_square_fermi_speed_1e6_m_per_s": 0.87, "coupling_weighted_logarithmic_mean_phonon_energy_meV": 9.3, "coupling_weighted_root_mean_square_phonon_energy_meV": 12, "lambda_times_mean_square_phonon_energy_meV2": 78, "phonon_energy_below_which_half_of_lambda_lies_meV": 8.6, "highest_phonon_energy_meV": 36}, "ground_state": {"method": "r²SCAN", "program": "dft", "energy_above_hull_meV_per_atom": 37, "magnetic_order": "none"}, "notes_on_the_results": {"notes": ["The anisotropic transition temperature is from equations that let the gap vary over the Fermi surface, and follow the density of states away from the Fermi level. At a quarter of that temperature, the middle 90% of the states at the Fermi level have gaps of 0.124 to 0.165 meV, a spread of 29% of their mean. With a transition under 1 K, that spread is unsure, and isn't among the values.", "With an eighth of the points on the mesh for the Fermi surface, λ comes out within 1%, and the transition within 0.1 K. The full mesh's density of states is within 3% of the converged one. The phonons' own mesh wasn't refined. At q = (0.5, 0, 0.5) and q = (0.5, 0.5, 0) in the reciprocal axes of the cell that is given, where a distortion would double the primitive cell, the phonons are merely interpolated, so an instability there could be missed."]}, "run_times": {"this_property": ["r²SCAN single point, 2 runs (8 atoms): 8 s (72 k-points) and 18 s (576 k-points) on 4 vCPUs (Intel Xeon).", "r²SCAN relaxation (8 atoms, 288 k-points, 5 steps): 12 s on 16 vCPUs (Intel Xeon).", "r²SCAN DFPT electron–phonon coupling with its ground state, Boltzmann resistivity and Eliashberg equations (8 atoms, 324 k-points, 12-point q-mesh, 6,144-point fine k- and q-mesh): 20 min on 60 vCPUs (Intel Xeon).", "Together these used 20 vCPU-hours."]}}